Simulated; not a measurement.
{"formula": "Sr3Ga4", "space_group": "Immm", "property": "surface energy and work function", "of": {"face": "(0 1 3)", "termination": "half a plane of Sr, with Ga at 0.39 Å beneath it as cut"}, "method": {"name": "r²SCAN on a slab", "program": "dft", "known_error": "In our r²SCAN tests, work functions were 0.2 eV too low on average and up to 0.7 (37 faces of 16 crystals), and five elements' mean surface energies within 21% of measurement; compounds' are untested."}, "notes": ["The surface stress is rough: in our test on one face of a metal, it went from 0.8 to 1.9 N/m with the mesh and the thickness.", "The cut leaves half of one plane on each side, and a face that ends in a whole plane can have very different values.", "The cut breaks 26.6 Sr–Ga (3.30 to 3.59 Å) and 7.6 Sr–Sr (4.15 to 4.16 Å) bonds per nm², for the two new faces together.", "The slab is bare and stoichiometric. A learned potential (PET-OMat) chose its cut and starting positions, from which r²SCAN relaxed it. A reconstruction may have been missed, and no other thickness was tried."], "values": {"surface_energy_J_per_m2": 0.83, "work_function_eV": 3.12, "tensile_surface_stress_averaged_over_directions_N_per_m": -0.1, "outer_atoms_move_out_from_slab_middle_A": {"Sr": -0.23}}, "structure": {"cell": {"a": 4.363, "b": 4.769, "c": 19.4}, "sites": [["Sr", "2a", 0, 0, 0], ["Sr", "4j", 0.5, 0, 0.1827], ["Ga", "4i", 0, 0, 0.4352], ["Ga", "4j", 0.5, 0, 0.3677]], "relaxed_in": "r²SCAN", "starting_structure": "a calculated one from the Alexandria database", "slab": {"atoms": 56, "thickness_A": 15.4, "surface_cell": {"a": 4.36, "b": 24.11, "gamma": 90.0}}}, "ground_state": {"method": "r²SCAN", "program": "dft", "energy_above_hull_meV_per_atom": 13, "magnetic_order": "none"}, "notes_on_the_results": {"notes": ["Another cut of this face gives 0.74 J/m²."]}, "run_times": {"this_property": ["The learned potential PET-OMat, first guess at the structure, which DFT may not use (7 atoms): 10 s on 4 vCPUs (AMD EPYC).", "The learned potential PET-OMat, screening and relaxations of candidate slabs, 3 runs (at most 112 atoms): from 50 s (1 face) to 3.6 min (13 faces) on 16 vCPUs, summing to 5.3 min.", "r²SCAN relaxation in a fixed cell (14 atoms, 72 k-points, cell with vacuum, 4 steps): 34 s on 4 vCPUs (AMD EPYC).", "r²SCAN single point, 2 runs: 80 s (14 atoms, 156 k-points, cell with vacuum) and 82 s (7 atoms, 1,092 k-points) on 4 vCPUs (Intel Xeon).", "r²SCAN relaxation in a fixed cell, 4 runs (cell with vacuum): from 90 s (28 atoms, 27 k-points, 5 steps) to 2.8 min (56 atoms, 18 k-points, 7 steps) on 16 vCPUs, summing to 8.6 min.", "r²SCAN single point, 8 runs: from 46 s (7 atoms, 1,105 k-points) to 2.9 min (56 atoms, 39 k-points, cell with vacuum) on 16 vCPUs (Intel Xeon), summing to 12 min.", "Together these used 7.1 vCPU-hours.", "These runs were for 5 cuts of its faces together."]}}